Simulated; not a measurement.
{"formula": "Li6TlNbO6", "space_group": "R-3m", "property": "refractive index and optical absorption", "method": {"name": "r²SCAN by independent particles, moved to HSE06's gap, without excitons, local fields, phonons or spin–orbit coupling", "program": "dft", "known_error": "In our tests on 54 crystals with direct gaps over 1.2 eV, it missed the refractive index measured below the gap by 3% on average, while Abbe numbers were about a quarter too high, and absorption near the edge was often only half the measured."}, "notes": ["If p, d or f levels of Tl form a band edge, spin–orbit coupling mixes them, which can shrink the spread between polarisations.", "The onsets share the error of HSE06's gap. In our tests on 35 oxides of early transition metals to which it gave over 4 eV, HSE06's gap was always wider than the measured one, mostly an edge of absorption, by 1.0 eV on average.", "Coordinates of k are in the reciprocal axes of the conventional cell.", "The remaining notes are on the crystal's structure and ground state.", "In a wide-gap oxide of Ti, V, Nb, Ta, Mo or W, the gap in r²SCAN is typically 0 to 15% below the measured edge of absorption, by our tests.", "With spin–orbit coupling a gap in r²SCAN is usually too narrow, so it needn't be nearer the real one than the gap without."], "caution": "Some of these results are doubtful; see the notes after them.", "structure": {"cell": {"a": 8.24, "c": 7.258}, "sites": [["Li", "18f", 0.3448, 0, 0], ["Tl", "3b", 0, 0, 0.5], ["Nb", "3a", 0, 0, 0], ["O", "18h", 0.1183, 0.8817, 0.1516]], "relaxed_in": "r²SCAN", "starting_structure": "a calculated one, made by putting other elements into a structure from the Materials Project or the Crystallography Open Database and relaxing it with the learned potential PET-OMat"}, "values": {"refractive_index_at_long_wavelengths": 2.1, "electronic_permittivity": 4.4, "refractive_index_at_589_nm": 2.17, "refractive_index_at_589_nm_by_polarisation": {"across c": 2.19, "along c": 2.12}, "birefringence_at_long_wavelengths": 0.063, "birefringence_at_589_nm": 0.074, "abbe_number": 22, "onset_of_direct_absorption_at_1_per_μm_eV": 4.73, "onset_above_band_gap_eV": 0.15, "onset_of_direct_absorption_at_10_per_μm_eV": 4.92, "direct_absorption_at_589_nm_per_μm": 0, "efficiency_of_an_ideal_solar_cell_0.5_μm_thick_by_direct_absorption_percent": 0.0}, "ground_state": {"method": "r²SCAN", "program": "dft", "energy_above_hull_meV_per_atom": 26, "magnetic_order": "none"}, "notes_on_the_results": {"notes": ["Every transition is moved up by 0.77 eV, which makes the least direct gap 4.73 eV, as in HSE06. The band gap in HSE06 is 4.58 eV, and without phonons nothing is absorbed between the two.", "The transition across r²SCAN's least direct gap, at the zone-boundary point k = (0.5, 0, 0.5), is allowed: its Kane energy 2|p|²/m is 1.64 eV, as a mean over polarisations (2.3 across c and 0.30 along c).", "Some polarisation reaches 1 per μm at 4.73 eV, and at 4.84 eV all of them do, a spread of 0.12 eV. By axis, it is first reached at 4.73 eV across c and 4.84 eV along c.", "Up to 12 eV, the mean ε₂, smoothed by 0.1 eV, has peaks of 13 at 6.3 eV and 4.6 at 10.0 eV.", "Spin–orbit coupling, which is left out, narrows the least direct gap by 0.37 eV, and may move the onsets by as much."]}, "run_times": {"this_property": ["HSE06 single point with band energies (14 atoms, 54 k-points, bands at 3 k-points): 16 s on 16 vCPUs (Intel Xeon).", "r²SCAN single point with independent-particle optics (14 atoms, 128 k-points, 80 bands, k·p interpolation between the k-points): 39 s on 4 vCPUs (Intel Xeon).", "r²SCAN single point with independent-particle optics (14 atoms, 128 k-points, 1 k-point for the optics, 27 empty bands): 20 s on 4 vCPUs (Intel Xeon).", "Together these used 8.2 vCPU-minutes."]}}